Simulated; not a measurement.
{"formula": "W3Mo", "space_group": "Fm-3m", "property": "surface energy and work function", "of": {"face": "(1 1 0)", "termination": "W3Mo, with W3Mo at 2.24 Å beneath it as cut"}, "method": {"name": "r²SCAN on a slab", "program": "dft", "known_error": "In our r²SCAN tests, work functions were 0.2 eV too low on average and up to 0.7 (37 faces of 16 crystals), and five elements' mean surface energies within 21% of measurement; compounds' are untested."}, "notes": ["The surface stress is rough: in our test on one face of a metal, it went from 0.8 to 1.9 N/m with the mesh and the thickness.", "The cut breaks 28.2 W–Mo (2.74 to 3.16 Å) and 28.2 W–W (2.74 to 3.16 Å) bonds per nm², for the two new faces together.", "The slab is bare and stoichiometric. A learned potential (PET-OMat) chose its cut and starting positions, from which r²SCAN relaxed it. A reconstruction may have been missed, and no other thickness was tried.", "The values leave out spin–orbit coupling."], "structure": {"cell": {"a": 6.329}, "sites": [["W", "4a", 0, 0, 0], ["W", "8c", 0.25, 0.25, 0.25], ["Mo", "4b", 0.5, 0.5, 0.5]], "relaxed_in": "r²SCAN", "starting_structure": "a calculated one from the Open Quantum Materials Database", "slab": {"atoms": 28, "thickness_A": 15.7, "surface_cell": {"a": 4.48, "b": 6.33, "gamma": 90.0}}}, "values": {"surface_energy_J_per_m2": 3.41, "work_function_eV": 4.79, "tensile_surface_stress_averaged_over_directions_N_per_m": 4.1, "outer_atoms_move_out_from_slab_middle_A": {"W": -0.09, "Mo": -0.06}}, "ground_state": {"method": "r²SCAN", "program": "dft", "energy_above_hull_meV_per_atom": 2, "magnetic_order": "none"}, "run_times": {"this_property": ["The learned potential PET-OMat, first guess at the structure, which DFT may not use (4 atoms): 11 s on 4 vCPUs (AMD EPYC).", "The learned potential PET-OMat, screening and relaxations of candidate slabs, 3 runs (at most 112 atoms): from 17 s (1 face) to 49 s (8 faces) on 16 vCPUs, summing to 1.8 min.", "r²SCAN relaxation in a fixed cell, 6 runs (cell with vacuum): from 18 s (16 atoms, 81 k-points, 6 steps) to 2.6 min (40 atoms, 45 k-points, 7 steps) on 16 vCPUs (AMD EPYC), summing to 5.6 min.", "r²SCAN single point, 8 runs: from 11 s (16 atoms, 169 k-points, cell with vacuum) to 2.0 min (40 atoms, 91 k-points, cell with vacuum) on 16 vCPUs (AMD EPYC), summing to 5.3 min.", "r²SCAN single point, 4 runs: from 26 s (4 atoms, 3,042 k-points) to 48 s (4 atoms, 3,393 k-points) on 4 vCPUs (AMD EPYC), summing to 2.5 min.", "Together these used 3.5 vCPU-hours.", "These runs were for 6 cuts of its faces together."]}}